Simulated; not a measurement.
{"material": "amorphous Ti₀.₈Sc₀.₂O₁.₉ on 4H-SiC", "family": "amorphous insulators on GaN and silicon carbide", "design": {"channel": "4H-SiC", "host": "Ti", "guest": "Sc", "share": 0.2, "nitrogen": 0}, "what": "one periodic stack of amorphous Ti₀.₈Sc₀.₂O₁.₉ and 4H-SiC(0001), with two interfaces", "formula": "Sc6Ti24C120H24O69Si120", "method": "Quenched from the melt with the learned potential PET-MAD, and partly relaxed in r²SCAN with the channel's inner planes held. The barriers use this stack's line-up, HSE06 edges for the channel, and dielectric-dependent PBE0 edges for the vibrating glass. The channel is two mirrored halves, whose backs are capped with hydrogen and face each other across a gap.", "check_against_measurements": {"summary": "Barriers for holes were compared with 18 photoemission values from three groups, mostly of simple oxides on GaN. A change of insulator within one group's values was 0.63 eV off, against 1.03 eV for predicting no change, but among the metal oxides alone it was hardly better than predicting no change. Barriers for electrons failed the same check (1.6 eV off, no better than no change), and oxynitrides, the interface's own dipole and the other properties are unchecked.", "properties": {"barrier for holes": {"bar": "missed, with an error in a change of 0.63 eV, where 0.5 was allowed and predicting no change gives 1.03", "least_change_taken_as_resolved": "0.65 eV"}}, "failed": {"barrier for electrons": "an error in a change of 1.63 eV, against a bar of 0.50 and 1.60 for predicting no change"}}, "known_limit": "Against 12 measured cases on GaN and SiC, ten of this method's conduction edges were within about 0.8 eV, as often high as low. MgO's was about 3 eV too low, and that of an oxide of Al and Ti 1.5 eV too high. So a change in the barrier for electrons between insulators was no better than predicting none.", "caveats": ["By our own rule, a cell is partly crystallised if its cations' strongest Bragg peak is over half a perfect crystal's. Glassy ones have 0.15 to 0.4 of it, and some lie between.", "The hybrid's gaps of these glasses can miss those of real films by about 2 eV either way. Silica's is 9.9 eV against a measured 8.9 (Afanas'ev and Stesmans, 2000), and MgO's barriers on GaN are 2.3 eV for holes and 0.1 for electrons, against a measured 1.2 and 2.8 (Supardan and colleagues, 2019)."], "quench_ps": 13.8, "partly_crystallised": false, "strongest_bragg_peak_of_the_cations": 0.22, "barriers_ev": {"electrons": -0.143, "holes": 1.778}, "r2scan_gap_at_one_k_point_ev": 2.103, "largest_force_left_ev_angstrom": 0.054, "structure_from_learned_potential": {"lattice_angstrom": [[9.228, 5.328, 0.0], [-9.228, 5.328, 0.0], [0.0, 0.0, 44.057]], "sites_fractional": [["Si", 0.9987, 0.498, 0.6225], ["Si", 0.1644, 0.8344, 0.6216], ["Si", 0.9954, 0.0005, 0.6218], ["Si", 0.1674, 0.3375, 0.6236], ["Si", 0.3325, 0.6695, 0.6225], ["Si", 0.3306, 0.1671, 0.6214], ["Si", 0.498, 0.5053, 0.6212], ["Si", 0.665, 0.8381, 0.6224], ["Si", 0.4997, 0.0033, 0.6224], ["Si", 0.6652, 0.3355, 0.6219], ["Si", 0.8272, 0.6645, 0.622], ["Si", 0.833, 0.1692, 0.6215], ["C", 0.1644, 0.6675, 0.6084], ["C", 0.3325, 0.0011, 0.6075], ["C", 0.164, 0.1682, 0.6082], ["C", 0.3312, 0.5021, 0.6077], ["C", 0.4986, 0.8365, 0.6076], ["C", 0.4982, 0.3355, 0.6081], ["C", 0.6649, 0.6708, 0.6074], ["C", 0.8319, 0.002, 0.6075], ["C", 0.6659, 0.1696, 0.6078], ["C", 0.8323, 0.5002, 0.6079], ["C", 0.996, 0.8331, 0.6081], ["C", 0.0006, 0.3336, 0.6075], ["Si", 0.1663, 0.6667, 0.5653], ["Si", 0.3333, 1.0, 0.5649], ["Si", 0.1659, 0.1672, 0.5652], ["Si", 0.3326, 0.5002, 0.565], ["Si", 0.4997, 0.8338, 0.5651], ["Si", 0.4997, 0.3336, 0.565], ["Si", 0.6663, 0.6676, 0.5649], ["Si", 0.8332, 0.0003, 0.5648], ["Si", 0.6666, 0.1673, 0.565], ["Si", 0.8332, 0.4998, 0.565], ["Si", 0.9991, 0.8331, 0.5651], ["Si", 0.0004, 0.3333, 0.565], ["C", 0.1667, 0.5, 0.5507], ["C", 0.3333, 0.8333, 0.5507], ["C", 0.1667, 1.0, 0.5507], ["C", 0.3333, 0.3333, 0.5507], ["C", 0.5, 0.6667, 0.5507], ["C", 0.5, 0.1667, 0.5507], ["C", 0.6667, 0.5, 0.5507], ["C", 0.8333, 0.8333, 0.5507], ["C", 0.6667, 1.0, 0.5507], ["C", 0.8333, 0.3333, 0.5507], ["C", 0.0, 0.6667, 0.5507], ["C", 0.0, 0.1667, 0.5507], ["Si", 0.1667, 0.5, 0.5077], ["Si", 0.3333, 0.8333, 0.5077], ["Si", 0.1667, 1.0, 0.5077], ["Si", 0.3333, 0.3333, 0.5077], ["Si", 0.5, 0.6667, 0.5077], ["Si", 0.5, 0.1667, 0.5077], ["Si", 0.6667, 0.5, 0.5077], ["Si", 0.8333, 0.8333, 0.5077], ["Si", 0.6667, 1.0, 0.5077], ["Si", 0.8333, 0.3333, 0.5077], ["Si", 0.0, 0.6667, 0.5077], ["Si", 0.0, 0.1667, 0.5077], ["C", 0.1667, 0.6667, 0.4934], ["C", 0.3333, 0.0, 0.4934], ["C", 0.1667, 0.1667, 0.4934], ["C", 0.3333, 0.5, 0.4934], ["C", 0.5, 0.8333, 0.4934], ["C", 0.5, 0.3333, 0.4934], ["C", 0.6667, 0.6667, 0.4934], ["C", 0.8333, 0.0, 0.4934], ["C", 0.6667, 0.1667, 0.4934], ["C", 0.8333, 0.5, 0.4934], ["C", 0.0, 0.8333, 0.4934], ["C", 0.0, 0.3333, 0.4934], ["Si", 0.1667, 0.6667, 0.4506], ["Si", 0.3333, 0.0, 0.4506], ["Si", 0.1667, 0.1667, 0.4506], ["Si", 0.3333, 0.5, 0.4506], ["Si", 0.5, 0.8333, 0.4506], ["Si", 0.5, 0.3333, 0.4506], ["Si", 0.6667, 0.6667, 0.4506], ["Si", 0.8333, 0.0, 0.4506], ["Si", 0.6667, 0.1667, 0.4506], ["Si", 0.8333, 0.5, 0.4506], ["Si", 0.0, 0.8333, 0.4506], ["Si", 0.0, 0.3333, 0.4506], ["C", 1.0, 0.5, 0.4364], ["C", 0.1667, 0.8333, 0.4364], ["C", 0.0, 0.0, 0.4364], ["C", 0.1667, 0.3333, 0.4364], ["C", 0.3333, 0.6667, 0.4364], ["C", 0.3333, 0.1667, 0.4364], ["C", 0.5, 0.5, 0.4364], ["C", 0.6667, 0.8333, 0.4364], ["C", 0.5, 1.0, 0.4364], ["C", 0.6667, 0.3333, 0.4364], ["C", 0.8333, 0.6667, 0.4364], ["C", 0.8333, 0.1667, 0.4364], ["Si", 1.0, 0.5, 0.3934], ["Si", 0.1667, 0.8333, 0.3934], ["Si", 0.0, 0.0, 0.3934], ["Si", 0.1667, 0.3333, 0.3934], ["Si", 0.3333, 0.6667, 0.3934], ["Si", 0.3333, 0.1667, 0.3934], ["Si", 0.5, 0.5, 0.3934], ["Si", 0.6667, 0.8333, 0.3934], ["Si", 0.5, 1.0, 0.3934], ["Si", 0.6667, 0.3333, 0.3934], ["Si", 0.8333, 0.6667, 0.3934], ["Si", 0.8333, 0.1667, 0.3934], ["C", 0.1667, 0.6667, 0.3791], ["C", 0.3333, 0.0, 0.3791], ["C", 0.1667, 0.1667, 0.3791], ["C", 0.3333, 0.5, 0.3791], ["C", 0.5, 0.8333, 0.3791], ["C", 0.5, 0.3333, 0.3791], ["C", 0.6667, 0.6667, 0.3791], ["C", 0.8333, 0.0, 0.3791], ["C", 0.6667, 0.1667, 0.3791], ["C", 0.8333, 0.5, 0.3791], ["C", 0.0, 0.8333, 0.3791], ["C", 0.0, 0.3333, 0.3791], ["H", 0.1667, 0.6667, 0.3548], ["H", 0.3333, 0.0, 0.3548], ["H", 0.1667, 0.1667, 0.3548], ["H", 0.3333, 0.5, 0.3548], ["H", 0.5, 0.8333, 0.3548], ["H", 0.5, 0.3333, 0.3548], ["H", 0.6667, 0.6667, 0.3548], ["H", 0.8333, 0.0, 0.3548], ["H", 0.6667, 0.1667, 0.3548], ["H", 0.8333, 0.5, 0.3548], ["H", 0.0, 0.8333, 0.3548], ["H", 0.0, 0.3333, 0.3548], ["Si", 0.0006, 0.5052, 0.9996], ["Si", 0.1645, 0.8358, 0.0014], ["Si", 0.0021, 0.0029, 0.0006], ["Si", 0.168, 0.3358, 0.9999], ["Si", 0.3318, 0.6693, 0.9987], ["Si", 0.334, 0.1682, 0.9991], ["Si", 0.499, 0.5073, 0.9973], ["Si", 0.6664, 0.8377, 0.9981], ["Si", 0.4967, 0.002, 0.9999], ["Si", 0.6666, 0.3394, 0.0014], ["Si", 0.8346, 0.6714, 1.0], ["Si", 0.8298, 0.1677, 0.0011], ["C", 0.1665, 0.669, 0.0143], ["C", 0.3327, 0.002, 0.0146], ["C", 0.1675, 0.1689, 0.0141], ["C", 0.3326, 0.5029, 0.0137], ["C", 0.5004, 0.8365, 0.0132], ["C", 0.4988, 0.3387, 0.013], ["C", 0.6669, 0.6713, 0.0129], ["C", 0.8335, 0.0023, 0.0136], ["C", 0.6645, 0.1693, 0.0146], ["C", 0.834, 0.5041, 0.0145], ["C", 0.9987, 0.8367, 0.0152], ["C", 0.9988, 0.3356, 0.013], ["Si", 0.1668, 0.6668, 0.057], ["Si", 0.3335, 0.0003, 0.0572], ["Si", 0.1671, 0.167, 0.0571], ["Si", 0.3335, 0.5006, 0.0566], ["Si", 0.5001, 0.8336, 0.0566], ["Si", 0.4995, 0.3347, 0.0565], ["Si", 0.6663, 0.6675, 0.0564], ["Si", 0.8331, 0.9998, 0.057], ["Si", 0.666, 0.1668, 0.0574], ["Si", 0.8336, 0.501, 0.0573], ["Si", 0.9995, 0.8339, 0.0576], ["Si", 1.0, 0.334, 0.0568], ["C", 0.1667, 0.5, 0.0713], ["C", 0.3333, 0.8333, 0.0713], ["C", 0.1667, 1.0, 0.0713], ["C", 0.3333, 0.3333, 0.0713], ["C", 0.5, 0.6667, 0.0713], ["C", 0.5, 0.1667, 0.0713], ["C", 0.6667, 0.5, 0.0713], ["C", 0.8333, 0.8333, 0.0713], ["C", 0.6667, 1.0, 0.0713], ["C", 0.8333, 0.3333, 0.0713], ["C", 0.0, 0.6667, 0.0713], ["C", 0.0, 0.1667, 0.0713], ["Si", 0.1667, 0.5, 0.1143], ["Si", 0.3333, 0.8333, 0.1143], ["Si", 0.1667, 1.0, 0.1143], ["Si", 0.3333, 0.3333, 0.1143], ["Si", 0.5, 0.6667, 0.1143], ["Si", 0.5, 0.1667, 0.1143], ["Si", 0.6667, 0.5, 0.1143], ["Si", 0.8333, 0.8333, 0.1143], ["Si", 0.6667, 1.0, 0.1143], ["Si", 0.8333, 0.3333, 0.1143], ["Si", 0.0, 0.6667, 0.1143], ["Si", 0.0, 0.1667, 0.1143], ["C", 0.1667, 0.6667, 0.1286], ["C", 0.3333, 0.0, 0.1286], ["C", 0.1667, 0.1667, 0.1286], ["C", 0.3333, 0.5, 0.1286], ["C", 0.5, 0.8333, 0.1286], ["C", 0.5, 0.3333, 0.1286], ["C", 0.6667, 0.6667, 0.1286], ["C", 0.8333, 0.0, 0.1286], ["C", 0.6667, 0.1667, 0.1286], ["C", 0.8333, 0.5, 0.1286], ["C", 0.0, 0.8333, 0.1286], ["C", 0.0, 0.3333, 0.1286], ["Si", 0.1667, 0.6667, 0.1715], ["Si", 0.3333, 0.0, 0.1715], ["Si", 0.1667, 0.1667, 0.1715], ["Si", 0.3333, 0.5, 0.1715], ["Si", 0.5, 0.8333, 0.1715], ["Si", 0.5, 0.3333, 0.1715], ["Si", 0.6667, 0.6667, 0.1715], ["Si", 0.8333, 0.0, 0.1715], ["Si", 0.6667, 0.1667, 0.1715], ["Si", 0.8333, 0.5, 0.1715], ["Si", 0.0, 0.8333, 0.1715], ["Si", 0.0, 0.3333, 0.1715], ["C", 1.0, 0.5, 0.1856], ["C", 0.1667, 0.8333, 0.1856], ["C", 0.0, 0.0, 0.1856], ["C", 0.1667, 0.3333, 0.1856], ["C", 0.3333, 0.6667, 0.1856], ["C", 0.3333, 0.1667, 0.1856], ["C", 0.5, 0.5, 0.1856], ["C", 0.6667, 0.8333, 0.1856], ["C", 0.5, 1.0, 0.1856], ["C", 0.6667, 0.3333, 0.1856], ["C", 0.8333, 0.6667, 0.1856], ["C", 0.8333, 0.1667, 0.1856], ["Si", 1.0, 0.5, 0.2286], ["Si", 0.1667, 0.8333, 0.2286], ["Si", 0.0, 0.0, 0.2286], ["Si", 0.1667, 0.3333, 0.2286], ["Si", 0.3333, 0.6667, 0.2286], ["Si", 0.3333, 0.1667, 0.2286], ["Si", 0.5, 0.5, 0.2286], ["Si", 0.6667, 0.8333, 0.2286], ["Si", 0.5, 1.0, 0.2286], ["Si", 0.6667, 0.3333, 0.2286], ["Si", 0.8333, 0.6667, 0.2286], ["Si", 0.8333, 0.1667, 0.2286], ["C", 0.1667, 0.6667, 0.2429], ["C", 0.3333, 0.0, 0.2429], ["C", 0.1667, 0.1667, 0.2429], ["C", 0.3333, 0.5, 0.2429], ["C", 0.5, 0.8333, 0.2429], ["C", 0.5, 0.3333, 0.2429], ["C", 0.6667, 0.6667, 0.2429], ["C", 0.8333, 0.0, 0.2429], ["C", 0.6667, 0.1667, 0.2429], ["C", 0.8333, 0.5, 0.2429], ["C", 0.0, 0.8333, 0.2429], ["C", 0.0, 0.3333, 0.2429], ["H", 0.1667, 0.6667, 0.2672], ["H", 0.3333, 0.0, 0.2672], ["H", 0.1667, 0.1667, 0.2672], ["H", 0.3333, 0.5, 0.2672], ["H", 0.5, 0.8333, 0.2672], ["H", 0.5, 0.3333, 0.2672], ["H", 0.6667, 0.6667, 0.2672], ["H", 0.8333, 0.0, 0.2672], ["H", 0.6667, 0.1667, 0.2672], ["H", 0.8333, 0.5, 0.2672], ["H", 0.0, 0.8333, 0.2672], ["H", 0.0, 0.3333, 0.2672], ["Ti", 0.7637, 0.2783, 0.749], ["O", 0.1487, 0.835, 0.9648], ["Ti", 0.6583, 0.1792, 0.9456], ["O", 0.3642, 0.8329, 0.8433], ["O", 0.9987, 0.479, 0.6589], ["O", 0.2963, 0.4567, 0.9037], ["Ti", 0.1628, 0.0017, 0.6779], ["O", 0.8308, 0.8933, 0.9076], ["O", 0.8219, 0.7303, 0.8493], ["O", 0.4452, 0.608, 0.8353], ["O", 0.9498, 0.3631, 0.7607], ["O", 0.9792, 0.6511, 0.804], ["O", 0.5714, 0.2151, 0.7197], ["O", 0.0632, 0.6907, 0.7363], ["O", 0.9564, 0.1806, 0.917], ["Ti", 0.8285, 0.0105, 0.6901], ["O", 0.4049, 0.7983, 0.8981], ["O", 0.5445, 0.6697, 0.8881], ["O", 0.5542, 0.779, 0.7687], ["O", 0.6567, 0.3359, 0.66], ["Ti", 0.6742, 0.714, 0.7414], ["O", 0.975, 0.1699, 0.7059], ["O", 0.2942, 0.2999, 0.8519], ["O", 0.0005, 0.0039, 0.9622], ["O", 0.4644, 0.3709, 0.7026], ["Ti", 0.4262, 0.4778, 0.8722], ["O", 0.295, 0.3684, 0.7359], ["Sc", 0.2151, 0.0025, 0.9332], ["O", 0.8296, 0.3162, 0.7065], ["O", 0.6748, 0.8521, 0.9599], ["Sc", 0.4689, 0.6594, 0.9335], ["O", 0.7925, 0.4363, 0.8516], ["O", 0.67, 0.8576, 0.6592], ["O", 0.3894, 0.8738, 0.7231], ["O", 0.0028, 0.52, 0.9622], ["O", 0.7977, 0.6377, 0.6584], ["Ti", 0.1333, 0.3704, 0.7571], ["O", 0.509, 0.0145, 0.6596], ["Ti", 0.6458, 0.4967, 0.6818], ["O", 0.523, 0.5186, 0.7703], ["O", 0.8331, 0.1703, 0.6587], ["O", 0.3099, 0.024, 0.8876], ["O", 0.2612, 0.5294, 0.7809], ["O", 0.1337, 0.912, 0.7754], ["O", 0.1736, 0.3496, 0.661], ["O", 0.1554, 0.4615, 0.7122], ["O", 0.4778, 0.6448, 0.7107], ["O", 0.0133, 0.0333, 0.857], ["Ti", 0.5079, 0.9222, 0.7575], ["O", 0.5027, 0.0195, 0.962], ["O", 0.8068, 0.1502, 0.963], ["Ti", 0.8564, 0.0059, 0.9394], ["O", 0.549, 0.4166, 0.8832], ["O", 0.3917, 0.2082, 0.7664], ["Ti", 0.6479, 0.1757, 0.6886], ["O", 0.681, 0.9161, 0.8523], ["Ti", 0.5052, 0.357, 0.7447], ["Ti", 0.2664, 0.8368, 0.8824], ["O", 0.3378, 0.6754, 0.962], ["Sc", 0.8863, 0.6172, 0.7624], ["O", 0.1611, 0.8505, 0.6587], ["Sc", 0.2056, 0.1151, 0.788], ["Ti", 0.3394, 0.4631, 0.6994], ["Sc", 0.4855, 0.8216, 0.6871], ["O", 0.5003, 0.5294, 0.9608], ["Ti", 0.2119, 0.8606, 0.7427], ["O", 0.6611, 0.2193, 0.9063], ["O", 0.7093, 0.5751, 0.7198], ["Ti", 0.1497, 0.288, 0.923], ["O", 0.1673, 0.3299, 0.9628], ["O", 0.6538, 0.0989, 0.7669], ["O", 0.2381, 0.0354, 0.8282], ["O", 0.0996, 0.2174, 0.7785], ["O", 0.993, 0.997, 0.6599], ["O", 0.1012, 0.7376, 0.8553], ["Ti", 0.982, 0.6528, 0.9397], ["O", 0.5026, 0.5129, 0.6583], ["Ti", 0.0085, 0.3499, 0.6869], ["Ti", 0.7082, 0.3977, 0.8888], ["O", 0.3422, 0.6774, 0.659], ["Ti", 0.4438, 0.606, 0.7918], ["Ti", 0.9143, 0.6285, 0.8426], ["Ti", 0.2101, 0.115, 0.864], ["O", 0.6644, 0.019, 0.7057], ["O", 0.1238, 0.7854, 0.9123], ["O", 0.1858, 0.1499, 0.9082], ["O", 0.3452, 0.8692, 0.7789], ["O", 0.855, 0.5459, 0.9085], ["O", 0.3277, 0.1539, 0.9626], ["Sc", 0.2031, 0.8381, 0.8137], ["O", 0.7855, 0.8643, 0.7163], ["O", 0.7088, 0.4067, 0.7621], ["O", 0.1934, 0.9891, 0.7165], ["Ti", 0.8318, 0.8912, 0.866], ["O", 0.8522, 0.6759, 0.9629], ["Ti", 0.4955, 0.7841, 0.8613], ["O", 0.8035, 0.7432, 0.7686], ["O", 0.6726, 0.3355, 0.9637], ["O", 0.3137, 0.1521, 0.6585]]}, "structure_after_r2scan": {"lattice_angstrom": [[9.228, 5.328, 0.0], [-9.228, 5.328, 0.0], [0.0, 0.0, 44.057]], "sites_fractional": [["Si", 0.0011, 0.4964, 0.6228], ["Si", 0.166, 0.8321, 0.6214], ["Si", 0.9979, 0.9979, 0.6221], ["Si", 0.1693, 0.3344, 0.6232], ["Si", 0.3349, 0.6669, 0.6226], ["Si", 0.3322, 0.1642, 0.6218], ["Si", 0.4996, 0.5007, 0.6215], ["Si", 0.668, 0.8349, 0.6224], ["Si", 0.5017, 0.0001, 0.6224], ["Si", 0.6674, 0.3327, 0.6217], ["Si", 0.8292, 0.6623, 0.6219], ["Si", 0.8354, 0.1666, 0.6217], ["C", 0.1666, 0.6656, 0.6086], ["C", 0.3345, 0.999, 0.6078], ["C", 0.1659, 0.1656, 0.6084], ["C", 0.3334, 0.4996, 0.608], ["C", 0.5011, 0.834, 0.6079], ["C", 0.4998, 0.3323, 0.6083], ["C", 0.6659, 0.6673, 0.6077], ["C", 0.8343, 0.9999, 0.6078], ["C", 0.668, 0.167, 0.6081], ["C", 0.8346, 0.4983, 0.6081], ["C", 0.9976, 0.8309, 0.6083], ["C", 0.0022, 0.3317, 0.6078], ["Si", 0.1666, 0.6664, 0.5653], ["Si", 0.3338, 0.9997, 0.565], ["Si", 0.1661, 0.1666, 0.5652], ["Si", 0.3332, 0.4998, 0.5651], ["Si", 0.5001, 0.8334, 0.5651], ["Si", 0.4998, 0.3329, 0.565], ["Si", 0.6662, 0.667, 0.565], ["Si", 0.8337, 1.0, 0.5649], ["Si", 0.6669, 0.1668, 0.565], ["Si", 0.8337, 0.4995, 0.5651], ["Si", 0.9991, 0.8327, 0.5651], ["Si", 0.0006, 0.3329, 0.5651], ["C", 0.1667, 0.5, 0.5507], ["C", 0.3333, 0.8333, 0.5507], ["C", 0.1667, 1.0, 0.5507], ["C", 0.3333, 0.3333, 0.5507], ["C", 0.5, 0.6667, 0.5507], ["C", 0.5, 0.1667, 0.5507], ["C", 0.6667, 0.5, 0.5507], ["C", 0.8333, 0.8333, 0.5507], ["C", 0.6667, 1.0, 0.5507], ["C", 0.8333, 0.3333, 0.5507], ["C", 0.0, 0.6667, 0.5507], ["C", 0.0, 0.1667, 0.5507], ["Si", 0.1667, 0.5, 0.5077], ["Si", 0.3333, 0.8333, 0.5077], ["Si", 0.1667, 1.0, 0.5077], ["Si", 0.3333, 0.3333, 0.5077], ["Si", 0.5, 0.6667, 0.5077], ["Si", 0.5, 0.1667, 0.5077], ["Si", 0.6667, 0.5, 0.5077], ["Si", 0.8333, 0.8333, 0.5077], ["Si", 0.6667, 1.0, 0.5077], ["Si", 0.8333, 0.3333, 0.5077], ["Si", 0.0, 0.6667, 0.5077], ["Si", 0.0, 0.1667, 0.5077], ["C", 0.1667, 0.6667, 0.4934], ["C", 0.3333, 0.0, 0.4934], ["C", 0.1667, 0.1667, 0.4934], ["C", 0.3333, 0.5, 0.4934], ["C", 0.5, 0.8333, 0.4934], ["C", 0.5, 0.3333, 0.4934], ["C", 0.6667, 0.6667, 0.4934], ["C", 0.8333, 0.0, 0.4934], ["C", 0.6667, 0.1667, 0.4934], ["C", 0.8333, 0.5, 0.4934], ["C", 0.0, 0.8333, 0.4934], ["C", 0.0, 0.3333, 0.4934], ["Si", 0.1667, 0.6667, 0.4506], ["Si", 0.3333, 0.0, 0.4506], ["Si", 0.1667, 0.1667, 0.4506], ["Si", 0.3333, 0.5, 0.4506], ["Si", 0.5, 0.8333, 0.4506], ["Si", 0.5, 0.3333, 0.4506], ["Si", 0.6667, 0.6667, 0.4506], ["Si", 0.8333, 0.0, 0.4506], ["Si", 0.6667, 0.1667, 0.4506], ["Si", 0.8333, 0.5, 0.4506], ["Si", 0.0, 0.8333, 0.4506], ["Si", 0.0, 0.3333, 0.4506], ["C", 1.0, 0.5, 0.4364], ["C", 0.1667, 0.8333, 0.4364], ["C", 0.0, 0.0, 0.4364], ["C", 0.1667, 0.3333, 0.4364], ["C", 0.3333, 0.6667, 0.4364], ["C", 0.3333, 0.1667, 0.4364], ["C", 0.5, 0.5, 0.4364], ["C", 0.6667, 0.8333, 0.4364], ["C", 0.5, 1.0, 0.4364], ["C", 0.6667, 0.3333, 0.4364], ["C", 0.8333, 0.6667, 0.4364], ["C", 0.8333, 0.1667, 0.4364], ["Si", 1.0, 0.5, 0.3934], ["Si", 0.1667, 0.8333, 0.3934], ["Si", 0.0, 0.0, 0.3934], ["Si", 0.1667, 0.3333, 0.3934], ["Si", 0.3333, 0.6667, 0.3934], ["Si", 0.3333, 0.1667, 0.3934], ["Si", 0.5, 0.5, 0.3934], ["Si", 0.6667, 0.8333, 0.3934], ["Si", 0.5, 1.0, 0.3934], ["Si", 0.6667, 0.3333, 0.3934], ["Si", 0.8333, 0.6667, 0.3934], ["Si", 0.8333, 0.1667, 0.3934], ["C", 0.1667, 0.6667, 0.3791], ["C", 0.3333, 0.0, 0.3791], ["C", 0.1667, 0.1667, 0.3791], ["C", 0.3333, 0.5, 0.3791], ["C", 0.5, 0.8333, 0.3791], ["C", 0.5, 0.3333, 0.3791], ["C", 0.6667, 0.6667, 0.3791], ["C", 0.8333, 0.0, 0.3791], ["C", 0.6667, 0.1667, 0.3791], ["C", 0.8333, 0.5, 0.3791], ["C", 0.0, 0.8333, 0.3791], ["C", 0.0, 0.3333, 0.3791], ["H", 0.1667, 0.6667, 0.3548], ["H", 0.3333, 0.0, 0.3548], ["H", 0.1667, 0.1667, 0.3548], ["H", 0.3333, 0.5, 0.3548], ["H", 0.5, 0.8333, 0.3548], ["H", 0.5, 0.3333, 0.3548], ["H", 0.6667, 0.6667, 0.3548], ["H", 0.8333, 0.0, 0.3548], ["H", 0.6667, 0.1667, 0.3548], ["H", 0.8333, 0.5, 0.3548], ["H", 0.0, 0.8333, 0.3548], ["H", 0.0, 0.3333, 0.3548], ["Si", 0.0004, 0.5018, 0.0002], ["Si", 0.1628, 0.8314, 0.0014], ["Si", 0.0011, 0.0005, 0.0018], ["Si", 0.1694, 0.3347, 0.0], ["Si", 0.3322, 0.6649, 0.9984], ["Si", 0.3282, 0.1653, 0.9982], ["Si", 0.4992, 0.503, 0.998], ["Si", 0.6685, 0.8361, 0.9988], ["Si", 0.494, 0.9984, 0.9997], ["Si", 0.6664, 0.3359, 0.0008], ["Si", 0.8349, 0.6682, 0.9999], ["Si", 0.8331, 0.1644, 0.0011], ["C", 0.167, 0.6665, 0.0144], ["C", 0.3308, 0.0004, 0.0138], ["C", 0.1666, 0.1675, 0.0146], ["C", 0.3336, 0.501, 0.0143], ["C", 0.4998, 0.8344, 0.0127], ["C", 0.4975, 0.3334, 0.0125], ["C", 0.6672, 0.6683, 0.013], ["C", 0.8338, 0.0001, 0.0149], ["C", 0.6646, 0.1657, 0.0138], ["C", 0.8329, 0.5006, 0.0144], ["C", 0.9986, 0.8338, 0.0153], ["C", 0.9998, 0.3335, 0.0132], ["Si", 0.167, 0.6663, 0.057], ["Si", 0.333, 0.0002, 0.057], ["Si", 0.1672, 0.167, 0.0572], ["Si", 0.3335, 0.5002, 0.0567], ["Si", 0.4998, 0.8333, 0.0564], ["Si", 0.4989, 0.3333, 0.0563], ["Si", 0.6666, 0.6669, 0.0564], ["Si", 0.8332, 0.9997, 0.0574], ["Si", 0.6659, 0.166, 0.0571], ["Si", 0.8332, 0.5003, 0.0572], ["Si", 0.9994, 0.8332, 0.0576], ["Si", 0.0002, 0.3335, 0.0569], ["C", 0.1667, 0.5, 0.0713], ["C", 0.3333, 0.8333, 0.0713], ["C", 0.1667, 1.0, 0.0713], ["C", 0.3333, 0.3333, 0.0713], ["C", 0.5, 0.6667, 0.0713], ["C", 0.5, 0.1667, 0.0713], ["C", 0.6667, 0.5, 0.0713], ["C", 0.8333, 0.8333, 0.0713], ["C", 0.6667, 1.0, 0.0713], ["C", 0.8333, 0.3333, 0.0713], ["C", 0.0, 0.6667, 0.0713], ["C", 0.0, 0.1667, 0.0713], ["Si", 0.1667, 0.5, 0.1143], ["Si", 0.3333, 0.8333, 0.1143], ["Si", 0.1667, 1.0, 0.1143], ["Si", 0.3333, 0.3333, 0.1143], ["Si", 0.5, 0.6667, 0.1143], ["Si", 0.5, 0.1667, 0.1143], ["Si", 0.6667, 0.5, 0.1143], ["Si", 0.8333, 0.8333, 0.1143], ["Si", 0.6667, 1.0, 0.1143], ["Si", 0.8333, 0.3333, 0.1143], ["Si", 0.0, 0.6667, 0.1143], ["Si", 0.0, 0.1667, 0.1143], ["C", 0.1667, 0.6667, 0.1286], ["C", 0.3333, 0.0, 0.1286], ["C", 0.1667, 0.1667, 0.1286], ["C", 0.3333, 0.5, 0.1286], ["C", 0.5, 0.8333, 0.1286], ["C", 0.5, 0.3333, 0.1286], ["C", 0.6667, 0.6667, 0.1286], ["C", 0.8333, 0.0, 0.1286], ["C", 0.6667, 0.1667, 0.1286], ["C", 0.8333, 0.5, 0.1286], ["C", 0.0, 0.8333, 0.1286], ["C", 0.0, 0.3333, 0.1286], ["Si", 0.1667, 0.6667, 0.1715], ["Si", 0.3333, 0.0, 0.1715], ["Si", 0.1667, 0.1667, 0.1715], ["Si", 0.3333, 0.5, 0.1715], ["Si", 0.5, 0.8333, 0.1715], ["Si", 0.5, 0.3333, 0.1715], ["Si", 0.6667, 0.6667, 0.1715], ["Si", 0.8333, 0.0, 0.1715], ["Si", 0.6667, 0.1667, 0.1715], ["Si", 0.8333, 0.5, 0.1715], ["Si", 0.0, 0.8333, 0.1715], ["Si", 0.0, 0.3333, 0.1715], ["C", 1.0, 0.5, 0.1856], ["C", 0.1667, 0.8333, 0.1856], ["C", 0.0, 0.0, 0.1856], ["C", 0.1667, 0.3333, 0.1856], ["C", 0.3333, 0.6667, 0.1856], ["C", 0.3333, 0.1667, 0.1856], ["C", 0.5, 0.5, 0.1856], ["C", 0.6667, 0.8333, 0.1856], ["C", 0.5, 1.0, 0.1856], ["C", 0.6667, 0.3333, 0.1856], ["C", 0.8333, 0.6667, 0.1856], ["C", 0.8333, 0.1667, 0.1856], ["Si", 1.0, 0.5, 0.2286], ["Si", 0.1667, 0.8333, 0.2286], ["Si", 0.0, 0.0, 0.2286], ["Si", 0.1667, 0.3333, 0.2286], ["Si", 0.3333, 0.6667, 0.2286], ["Si", 0.3333, 0.1667, 0.2286], ["Si", 0.5, 0.5, 0.2286], ["Si", 0.6667, 0.8333, 0.2286], ["Si", 0.5, 1.0, 0.2286], ["Si", 0.6667, 0.3333, 0.2286], ["Si", 0.8333, 0.6667, 0.2286], ["Si", 0.8333, 0.1667, 0.2286], ["C", 0.1667, 0.6667, 0.2429], ["C", 0.3333, 0.0, 0.2429], ["C", 0.1667, 0.1667, 0.2429], ["C", 0.3333, 0.5, 0.2429], ["C", 0.5, 0.8333, 0.2429], ["C", 0.5, 0.3333, 0.2429], ["C", 0.6667, 0.6667, 0.2429], ["C", 0.8333, 0.0, 0.2429], ["C", 0.6667, 0.1667, 0.2429], ["C", 0.8333, 0.5, 0.2429], ["C", 0.0, 0.8333, 0.2429], ["C", 0.0, 0.3333, 0.2429], ["H", 0.1667, 0.6667, 0.2672], ["H", 0.3333, 0.0, 0.2672], ["H", 0.1667, 0.1667, 0.2672], ["H", 0.3333, 0.5, 0.2672], ["H", 0.5, 0.8333, 0.2672], ["H", 0.5, 0.3333, 0.2672], ["H", 0.6667, 0.6667, 0.2672], ["H", 0.8333, 0.0, 0.2672], ["H", 0.6667, 0.1667, 0.2672], ["H", 0.8333, 0.5, 0.2672], ["H", 0.0, 0.8333, 0.2672], ["H", 0.0, 0.3333, 0.2672], ["Ti", 0.7732, 0.2444, 0.7484], ["O", 0.1502, 0.8255, 0.9646], ["Ti", 0.6683, 0.1711, 0.9472], ["O", 0.3602, 0.7689, 0.8417], ["O", 0.0036, 0.4782, 0.6594], ["O", 0.2941, 0.3668, 0.9068], ["Ti", 0.1685, 0.9962, 0.6786], ["O", 0.8329, 0.8461, 0.9083], ["O", 0.8128, 0.6713, 0.8509], ["O", 0.4442, 0.5471, 0.834], ["O", 0.9535, 0.3176, 0.7607], ["O", 0.9814, 0.6139, 0.8013], ["O", 0.5747, 0.1919, 0.7194], ["O", 0.0755, 0.6689, 0.7344], ["O", 0.9846, 0.145, 0.9182], ["Ti", 0.8409, 0.0026, 0.6907], ["O", 0.383, 0.7215, 0.8969], ["O", 0.5184, 0.5965, 0.8893], ["O", 0.5578, 0.7434, 0.7697], ["O", 0.6633, 0.3316, 0.6602], ["Ti", 0.6855, 0.6935, 0.7413], ["O", 0.9799, 0.1637, 0.7081], ["O", 0.2889, 0.2361, 0.8514], ["O", 0.0022, 0.004, 0.9639], ["O", 0.4879, 0.3723, 0.7053], ["Ti", 0.4215, 0.4108, 0.8724], ["O", 0.2693, 0.3129, 0.7284], ["Sc", 0.2776, 0.9717, 0.933], ["O", 0.8369, 0.3086, 0.7068], ["O", 0.6899, 0.857, 0.9617], ["Sc", 0.4011, 0.57, 0.9315], ["O", 0.8121, 0.395, 0.8521], ["O", 0.6767, 0.8503, 0.6595], ["O", 0.4024, 0.8541, 0.7233], ["O", 0.0013, 0.5129, 0.9628], ["O", 0.8025, 0.6373, 0.6586], ["Ti", 0.1309, 0.3143, 0.7539], ["O", 0.5149, 0.0084, 0.6598], ["Ti", 0.6577, 0.491, 0.6817], ["O", 0.5316, 0.4869, 0.7665], ["O", 0.837, 0.166, 0.6593], ["O", 0.3407, 0.9776, 0.8859], ["O", 0.2658, 0.4784, 0.7777], ["O", 0.1459, 0.8824, 0.775], ["O", 0.1755, 0.3418, 0.6608], ["O", 0.1669, 0.4578, 0.7111], ["O", 0.4826, 0.6257, 0.7107], ["O", 0.0123, 0.9758, 0.8569], ["Ti", 0.5134, 0.8883, 0.7583], ["O", 0.4902, 0.0157, 0.961], ["O", 0.8164, 0.1472, 0.9631], ["Ti", 0.856, 0.9728, 0.9379], ["O", 0.5521, 0.3596, 0.8819], ["O", 0.4022, 0.1857, 0.7683], ["Ti", 0.6576, 0.1628, 0.6871], ["O", 0.6726, 0.8512, 0.8546], ["Ti", 0.5268, 0.3214, 0.7446], ["Ti", 0.2674, 0.7854, 0.8801], ["O", 0.3342, 0.6607, 0.9619], ["Sc", 0.8931, 0.5934, 0.7585], ["O", 0.1634, 0.8469, 0.6587], ["Sc", 0.218, 0.0804, 0.7907], ["Ti", 0.3437, 0.4453, 0.6974], ["Sc", 0.4958, 0.8056, 0.6866], ["O", 0.4976, 0.5125, 0.9614], ["Ti", 0.2229, 0.8391, 0.7409], ["O", 0.6845, 0.1959, 0.9076], ["O", 0.7393, 0.5689, 0.7196], ["Ti", 0.1665, 0.2071, 0.9315], ["O", 0.1769, 0.3297, 0.9631], ["O", 0.6551, 0.0669, 0.7673], ["O", 0.2404, 0.9783, 0.8292], ["O", 0.1066, 0.1725, 0.7779], ["O", 0.9969, 0.9931, 0.6607], ["O", 0.097, 0.6924, 0.8543], ["Ti", 0.9835, 0.6426, 0.9396], ["O", 0.5029, 0.4978, 0.6591], ["Ti", 0.0183, 0.3518, 0.6868], ["Ti", 0.7258, 0.3689, 0.8885], ["O", 0.3465, 0.6714, 0.6592], ["Ti", 0.4452, 0.5609, 0.7897], ["Ti", 0.9153, 0.5841, 0.8399], ["Ti", 0.2088, 0.054, 0.865], ["O", 0.6767, 0.0136, 0.7055], ["O", 0.1408, 0.7541, 0.9128], ["O", 0.1855, 0.0647, 0.9087], ["O", 0.3508, 0.8338, 0.7787], ["O", 0.8554, 0.5227, 0.9093], ["O", 0.3053, 0.1486, 0.9609], ["Sc", 0.2015, 0.7878, 0.8117], ["O", 0.7897, 0.8549, 0.7175], ["O", 0.7224, 0.3776, 0.7618], ["O", 0.203, 0.9723, 0.7165], ["Ti", 0.8317, 0.8377, 0.8669], ["O", 0.8569, 0.6723, 0.9629], ["Ti", 0.4852, 0.7141, 0.8601], ["O", 0.8116, 0.7187, 0.7689], ["O", 0.6732, 0.3277, 0.9631], ["O", 0.3162, 0.1491, 0.6592]]}, "definitions": "The barrier for holes is the channel's valence edge less the insulator's, and that for electrons is the insulator's conduction edge less the channel's. By our own rule, the glass's valence edge passes over one filled level for every 20 anions, which in oxides usually puts it 0.2 to 0.7 eV under the highest, and with nitrogen can put it further. Its conduction edge passes over up to as many empty levels that are spread over fewer than ten atoms.", "run_times": ["r²SCAN and HSE06 on the channel's crystal (8 atoms): 8 s on 16 vCPUs (Intel Xeon).", "melt, quench and vibrations of the glass with PET-MAD, 6 runs (116 atoms): 2,890 to 3,212 s each on 4 vCPUs (AMD EPYC).", "r²SCAN relaxation of the glass in the DFT code, 6 runs (116 atoms): 188 to 432 s each on 16 vCPUs (AMD EPYC, Intel Xeon).", "levels of the glass in the DFT code, once with HSE06 and twice with dielectric-dependent PBE0, 6 runs (116 atoms): 326 to 582 s each on 16 vCPUs (AMD EPYC, Intel Xeon).", "melt and quench of the insulator on the channel with PET-MAD, 10 runs (267 atoms): 1,107 to 2,271 s each on 16 vCPUs (AMD EPYC, Intel Xeon).", "r²SCAN relaxation of the stack in the DFT code, 10 runs (363 atoms): 186 to 449 s each on 16 vCPUs (Intel Xeon)."]}